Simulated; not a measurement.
{"formula": "YZrSi2", "space_group": "Amm2", "property": "relaxed structure and formation energy", "method": {"name": "r²SCAN", "program": "dft", "known_error": "On alloys and other crystals with few anions or none in our tests, it missed measured formation enthalpies by 0.05 eV per atom and volumes by 1.5% on average. Its competing phases and elements may have used any of our builds. Put on one zero, their energies agreed within 0.13 meV per atom in nine of ten, but about one magnetic run in fifty ended in another state."}, "notes": ["A learned potential took the relaxation's first steps, and DFT finished it. No distortion of lower symmetry was looked for, except any that an order of spins or orbitals brings, so the crystal may be unstable against one.", "The hull is built from a list of measured and predicted phases of these elements, in the same method. Most of those were relaxed by a learned potential and then loosely by DFT, which in a few left the potential's cell as it was.", "In our tests the cohesive energies of 22 transition metals missed by 0.4 eV per atom on average, and a compound carries its elements' errors in proportion.", "The states at the Fermi level are averaged over about 0.1 eV.", "A label such as Si1 counts that element's sites, in the structure's order.", "The formation energy is relative to hcp Y (ferromagnetic in r²SCAN, unlike the real metal; the moments lower that metal by about 40 meV per Y atom), ω-Zr (lower in r²SCAN than its usual form) and diamond Si.", "Our list of phases has no other structure of this formula, so none was compared."], "values": {"formation_energy_eV_per_atom": -0.874, "energy_above_hull_meV_per_atom": 67, "cohesive_energy_eV_per_atom": 5.66, "band_gap_eV": 0.0, "states_at_fermi_level_per_eV_per_atom": 0.38, "unenhanced_sommerfeld_coefficient_mJ_per_K2_per_mol_of_atoms": 0.9, "density_g_per_cm3": 5.02, "volume_Å3_per_atom": 19.54, "magnetic_order": "none", "dimensions_of_bonding": 3, "is_polar": true, "nearest_neighbours_Å": {"Si–Si": 2.48, "Zr–Si": 2.82, "Y–Si": 2.83}, "neighbours": {"Y": "7 Si (1 at 2.83, 4 at 2.85 and 2 at 3.05 Å) and 6 Zr (2 at 3.48 and 4 at 3.55 Å)", "Zr": "7 Si (4 at 2.82, 1 at 2.95 and 2 at 2.96 Å) and 6 Y (2 at 3.48 and 4 at 3.55 Å)", "Si1": "2 Si at 2.48 Å (100° apart), 4 Zr at 2.82 Å and 3 Y (1 at 2.83 and 2 at 3.05 Å)", "Si2": "2 Si at 2.48 Å (100° apart), 4 Y at 2.85 Å and 3 Zr (1 at 2.95 and 2 at 2.96 Å)"}, "shortest_distances_of_other_pairs_Å": {"Y–Y": 3.81, "Zr–Zr": 3.81}, "lowest_mixture_of_other_formulas": [{"formula": "YSi", "space_group": "Cmcm", "share_of_atoms": 0.5, "formation_energy_eV_per_atom": -0.9, "structure_is_from": "the Materials Project"}, {"formula": "ZrSi", "space_group": "Cmcm", "share_of_atoms": 0.5, "formation_energy_eV_per_atom": -0.98, "structure_is_from": "the Materials Project"}], "energy_above_that_mixture_meV_per_atom": 67}, "structure": {"cell": {"a": 3.807, "b": 3.994, "c": 10.281}, "sites": [["Y", "2a", 0, 0, 0], ["Zr", "2b", 0.5, 0, 0.2828], ["Si", "2a", 0, 0, 0.7243], ["Si", "2b", 0.5, 0, 0.5699]], "relaxed_in": "r²SCAN", "before_relaxation": {"source": "a calculated one from the Open Quantum Materials Database", "space_group": "Amm2", "cell": {"a": 3.815, "b": 3.996, "c": 10.279}, "sites": [["Y", "2a", 0, 0, 0], ["Zr", "2b", 0.5, 0, 0.2827], ["Si", "2a", 0, 0, 0.7242], ["Si", "2b", 0.5, 0, 0.5683]]}}, "notes_on_the_results": {"notes": ["No lower state came from starting with parallel or opposed spins."]}, "run_times": {"relaxation_and_ground_state": ["The learned potential PET-MAD, first guess at the structure, which DFT may not use (4 atoms): 12 s on 4 vCPUs (AMD EPYC).", "r²SCAN single point, 10 runs: from 7 s (4 atoms, 480 k-points, light settings) to 25 s (8 atoms, 200 k-points, spin-polarised, light settings) on 4 vCPUs (AMD EPYC), summing to 2.2 min.", "r²SCAN single point (8 atoms, 240 k-points, spin-polarised, light settings): 11 s on 16 vCPUs (AMD EPYC).", "r²SCAN relaxation (4 atoms, 480 k-points, 6 steps): 16 s on 4 vCPUs (AMD EPYC).", "r²SCAN relaxation (4 atoms, 2,646 k-points, 5 steps): 16 s on 16 vCPUs (AMD EPYC).", "r²SCAN single point with band energies (4 atoms, 576 k-points, bands at 462 k-points): 19 s on 4 vCPUs (AMD EPYC).", "Together these used 19 vCPU-minutes."]}}